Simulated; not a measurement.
{"film": "amorphous In–Ga–Zn oxide (In:Ga:Zn = 1:1:2)", "defect": "an added water molecule", "series": "Water molecules in amorphous In–Ga–Zn oxide (In:Ga:Zn = 1:1:2), from site to site", "method": "Plane-wave PAW DFT in our DFT code, at the one k-point (¼, ¼, ¼) and at the film's own fixed lattice. r²SCAN found the structures, with the middle of a smooth cutoff at 330 eV in the searches and then at 540 eV. HSE06, DD-PBE0 and HISS are single points at those structures, at 510 eV. DD-PBE0 has 1/ε∞ = 0.28 of exact exchange, by the film's calculated ε∞, and HISS is a double range-separated hybrid. An even number of electrons was relaxed without spin, and then tested for a lower magnetic state in r²SCAN, but not in the hybrids. \"HSE06, relaxed\" is no single point, but has each structure converged again in HSE06. At each charge DFT relaxed starting structures about the site. Where a first round of those gave a form of the wanted sort, with an even number of electrons, a learned potential proposed more. The lowest form of that sort was taken, which needn't be the lowest in the cell. Where hops were searched, it then settled, step by step, into any lower minimum that it reaches with its charge kept, either over less than 0.2 eV or, if that minimum is no hop away, by a way no higher than its lowest hop. The film wasn't annealed about it. Only the neutral molecule was searched, whole or split into two hydroxyls. For those, each H in turn was also tried on every O within 6 Å of the chosen one, so they needn't be neighbours. The first starts lay within about 3.5 Å of the chosen O, and were followed wherever they relaxed to. No dispersion correction was added, which would lower a molecule's energy in the film. Its turning and rattling are treated as harmonic vibrations, which is crude in a wide void. A formation energy counts from the free molecule at rest. The edges are from a 2×2×2 mesh through Γ. Electrons that spread over more than a quarter of the atoms are the band's, and give no value. Atoms' charges and spins, lengths and harmonic wavenumbers are r²SCAN's, the last with all but the defect's own atoms held. A free energy adds the ideal gases, those atoms' modes and an O₂'s spin states, less the chosen O's three modes for each O of the film that those atoms include or replace, and no other change in the film's vibrations or edges. To see whether the glass itself had relaxed, each of r²SCAN's forms was undone and relaxed, which can miss a gain. A form one hop away wasn't, and may include one. It's the end of a hop that was recorded, and others may end lower. In, Ga and Zn count as bonded to O, F or N within 2.65, 2.35 and 2.5 Å, and to Cl within 0.35 more. Two anions are bonded within 2.1 Å, or 2.3 with Cl. A metal's count of O leaves out an added O₂. Its bond to O is broken or made if it passes that length by 0.15 Å on both sides. Coordinates are in Å from the middle of the defect's anions, or from the O that has most of a lone hole, as are a form's distances to the chosen site and to other forms. The film's change leaves out any atom that is added or taken out, with its bonds.", "film's_making": "The film is modelled by 8 cubic, periodic and stoichiometric cells of 162 atoms, with no surface and no hydrogen of their own. A learned potential cooled each from a melt, at 30 K/ps from 1,900 to 700 K, at no pressure. Most compositions were cooled more slowly, but those like this one then tend to crystallise. r²SCAN relaxed the cells to zero pressure, though a cube keeps a shear stress of about 1 GPa, and aged them: it put a vacancy (neutral, and +2) or a proton at each O, or a hydride beside each metal atom, relaxed, undid that and relaxed again, and kept any form that was over 0.04 eV lower with no O–O or metal–metal bond. A wider search can still find lower ones. A sputtered or ALD film isn't made so, and its structure may differ.", "known_errors": "At 30 sites of ten such defects in three compositions, r²SCAN's search was repeated with up to twice the starts and other random shakes. Of their 55 forms, 51 kept their energy within 0.05 eV. The other four differed by 0.3 to 0.5 eV (20 to 35% of r²SCAN's mean gap), two each way, so a search can miss a lower form. In cells four times as large, relaxed again in r²SCAN at the lower cutoff and with no new search, 55 formation energies moved by 0.13 eV, and 39 levels by 0.12 (root mean squares; both about 9% of that gap). Those of charged added O, of two holes and of two trapped electrons moved by up to 0.5. At the same structures, 16 r²SCAN levels differed in VASP by 0.04 eV, and 47 formation energies by 0.08 (root mean squares; 3 and 6% of that gap).", "lab_check": "No energy or level of this defect in an amorphous film was compared with a measurement, so those and their trends with composition are unchecked. In crystals, the enthalpies of making Zn(OH)₂, GaOOH and In(OH)₃ from their metals' oxides and water vapour were compared with measured ones, at 298 K and with r²SCAN's harmonic modes. HSE06's were 20% off (0.14 eV for each H₂O; a root mean square), within our bar of 0.2 eV, DD-PBE0's 19%, HISS's 18% and r²SCAN's 6%. HSE06's changes between metals were off by 97% of the measured changes (0.2 eV), which misses our bar of 50%, mostly as it binds GaOOH's water too weakly. The other hybrids' were about as far off, and r²SCAN's by 25%.", "cell": {"atoms": "In18 Ga18 Zn36 O90", "side_Å": 12.73, "film's_density_g/cm³": 5.67}, "site": "cell 8, site 100, an O that was chosen beside its cell's widest void", "cell's_gap_eV": {"r²SCAN": 1.32, "HSE06": 2.43, "DD-PBE0": 3.41, "HISS": 3.34, "HSE06, relaxed": 2.46}, "charges": [{"charge": "0", "starting_structures": "189", "it_is": "two hydroxyls", "its_anions": [{"atom": "O", "its_metals_(and_how_many_O_each_has)": "Ga at 1.86 Å (4 O), In at 2.21 Å (6 O)", "Bader_charge_e": -1.29}, {"atom": "O", "its_metals_(and_how_many_O_each_has)": "Zn at 1.96 Å (4 O), Zn at 2.11 Å (4 O), In at 2.22 Å (6 O)", "Bader_charge_e": -1.3}], "hydrogen": [{"nearest_O_Å": 0.988, "next_O_Å": 1.74, "between_those_O_Å": 2.68, "nearest_O's_metals": "Zn at 1.96 Å (4 O), Zn at 2.11 Å (4 O), In at 2.22 Å (6 O)", "other_H_Å": 8.215, "Bader_charge_e": 0.63}, {"nearest_O_Å": 0.988, "next_O_Å": 1.74, "between_those_O_Å": 2.71, "nearest_O's_metals": "Ga at 1.86 Å (4 O), In at 2.21 Å (6 O)", "other_H_Å": 8.215, "Bader_charge_e": 0.61}], "from_the_chosen_site_Å": 4.3, "film's_change": {"furthest_move": "Zn by 1.67 Å", "move_over_0.5_Å": "1 Zn, 4 O, 1 In and 1 Ga", "bonds_broken": "1 In–O and 4 Zn–O", "bonds_made": "1 In–O and 2 Zn–O"}, "atoms_within_3.5_Å_xyz": "O -0.71 0.17 -1.14; O 0.86 -0.11 1.36; In 0.34 -1.56 -0.31; In -0.67 1.43 0.61; O 2.11 -0.50 -1.10; O 1.11 2.13 -0.42; Zn 2.39 0.86 0.46; In 1.02 1.02 -2.27; O -2.12 0.44 1.69; O -1.29 -2.48 0.60; Ga -2.26 -1.38 1.72; Zn -2.07 0.58 -2.46; O -0.09 -2.52 -2.16", "its_own_atoms'_wavenumbers_cm⁻¹": [3261, 3233, 1235, 1020, 812, 737, 556, 455, 395, 332, 295, 247], "formation_energy_eV": {"r²SCAN": -1.18, "HSE06": -0.92, "DD-PBE0": -0.99, "HISS": -1.2, "HSE06, relaxed": -0.91}, "to_add_for_a_free_energy_eV": {"against": "0.01 bar of H₂O"}, "lowest_form_of_the_other_sort": {"it_is": "a whole molecule", "its_anions": [{"atom": "O", "its_metals_(and_how_many_O_each_has)": "Zn at 2.06 Å (4 O), Zn at 2.41 Å (5 O)", "Bader_charge_e": -1.31}], "hydrogen": [{"nearest_O_Å": 0.997, "next_O_Å": 1.58, "between_those_O_Å": 2.52, "nearest_O's_metals": "Zn at 2.06 Å (4 O), Zn at 2.41 Å (5 O)", "other_H_Å": 1.629, "Bader_charge_e": 0.65}, {"nearest_O_Å": 0.999, "next_O_Å": 1.6, "between_those_O_Å": 2.53, "nearest_O's_metals": "Zn at 2.06 Å (4 O), Zn at 2.41 Å (5 O)", "other_H_Å": 1.629, "Bader_charge_e": 0.63}], "from_the_chosen_site_Å": 2.42, "film's_change": {"furthest_move": "Zn by 0.35 Å", "bonds_broken": "1 Zn–O"}, "its_own_atoms'_wavenumbers_cm⁻¹": [3052, 3012, 1623, 933, 845, 770, 420, 336, 221], "formation_energy_eV": {"r²SCAN": -0.3, "HSE06": 0.03, "DD-PBE0": -0.02, "HISS": -0.13, "HSE06, relaxed": 0.03}, "to_add_for_a_free_energy_eV": {"against": "0.01 bar of H₂O", "100 °C": 0.85}}}], "two_hydroxyls_over_the_whole_molecule_eV": {"r²SCAN": -0.88, "HSE06": -0.95, "DD-PBE0": -0.98, "HISS": -1.07, "HSE06, relaxed": -0.94}, "note_on_the_runs": "A run of rough relaxations has up to four, with the time of all and the steps of the longest.", "run_times": ["rough r²SCAN relaxations of a search, in our DFT code, 52 runs (162 to 165 atoms): 67 to 3,020 s each on 4 vCPUs (AMD EPYC, Intel Xeon).", "relaxations with a learned potential, and not DFT (165 atoms): 5 s on one shared H100.", "r²SCAN relaxation and single point, in our DFT code, 3 runs (162 to 165 atoms): 153 to 705 s each on 8 vCPUs (AMD EPYC, Intel Xeon).", "single points in HSE06, DD-PBE0, HISS, with the search for lower states, in our DFT code, 2 runs (165 atoms): 39 to 64 s each on one H100.", "HSE06 relaxation and single point, in our DFT code, 2 runs (165 atoms): 23 to 28 s each on one H100.", "r²SCAN force constants by finite differences, in our DFT code, 3 runs (162 to 165 atoms): 321 to 1,703 s each on 8 vCPUs (AMD EPYC, Intel Xeon).", "the molecule H₂O in each method, with its modes, in our DFT code (3 atoms): 178 s on 8 vCPUs (AMD EPYC).", "rough r²SCAN relaxations of a search, in our DFT code (162 atoms): 45 s on 8 vCPUs (AMD EPYC).", "single points in HSE06, DD-PBE0, HISS, with the search for lower states, in our DFT code (162 atoms): 41 s on one H200.", "HSE06 relaxation and single point, in our DFT code (162 atoms): 23 s on one H200.", "single points in r²SCAN, HSE06, DD-PBE0, HISS, with the search for lower states, in our DFT code (162 atoms): 154 s on one H200.", "single points in HSE06, with the search for lower states, in our DFT code (162 atoms): 38 s on one H200."]}